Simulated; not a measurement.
{"film": "amorphous In–Zn oxide (In:Zn = 1:2)", "defect": "an oxygen vacancy", "method": "Plane-wave PAW DFT in VASP 6.6.1, with the potentials In_d, Ga_d_GW, Zn, O and H, at 450 eV, in a periodic amorphous cell of about 72 metal atoms, made self-consistent at the one k-point (¼, ¼, ¼). Each run begins with a rough one in PBEsol, which in a charged cell gives a BRMIX warning, as it starts from neutral atoms. Every run is a single point at a structure that r²SCAN relaxed in our DFT code, in a cell that a learned potential had quenched. A defect's structure is a minimum from a search about one site. It needn't be the lowest there, nor its charge the stable one. The cell has one defect for about 100 O, and a uniform background cancels any charge. Its O are matched to the perfect film's by the least movement, which also names any vacant site, and a distance from the defect is from the nearest of that site and its H. The O K edge is the absorption of X-rays by one O's 1s electron, in the dipole approximation, as the mean of three polarisations. The cell is made self-consistent, without spin, with a whole 1s electron or half of one taken from that O and from the cell, in the meta-GGA r²SCAN or LAK. With that density held, the empty levels are found at four special k-points. A line's energy is its level, plus the cost in total energy of the whole hole in the same functional, plus one constant for each method, which puts crystalline ZnO's highest peak at 537.6 eV, the median of seven published spectra, which span 1.1 eV. Lines are Gaussians, 1 eV wide at half height, and there are no vibrations or excitations of a second electron. Everything is for 528 to 548 eV. The edge is where the cross-section first reaches 0.25 Mb, the mean energy is weighted by it, and a peak is a maximum that stands out by 3% of the highest. An initial-state shift is the depth of r²SCAN's 1s level with no hole, less the mean in the perfect cell. For that, the levels of the half of the atoms that lie furthest from the defect are aligned with the perfect cell's. The O is the hydroxyl's, or at a vacancy the one within 4 Å whose level the vacancy changes most, up or down. It's compared with the O at the same site of the perfect film. A film's spectrum would be the mean over all its O. The initial-state shifts aren't corrected for the charged defect's periodic images or background. In, Ga and Zn count as bonded to O within 2.65, 2.35 and 2.5 Å, and to H within 2.45, 2.2 and 2.25, and H to O within 1.3.", "film's_making": "The film is modelled by 7 cubic, periodic and stoichiometric cells of 156 atoms, with no surface and no hydrogen of their own. A learned potential cooled each from a melt, at 10 K/ps from 1,900 to 700 K, at no pressure. 1 more of this film's cells was dropped for beginning to crystallise. r²SCAN relaxed the cells to zero pressure, though a cube keeps a shear stress of about 1 GPa, and aged them: it put a vacancy (neutral, and +2) or a proton at each O, or a hydride beside each metal atom, relaxed, undid that and relaxed again, and kept any form that was over 0.04 eV lower with no O–O or metal–metal bond. A wider search can still find lower ones. A sputtered or ALD film isn't made so, and its structure may differ.", "known_errors": "At three sites in r²SCAN with a whole hole, a 3×3×3 mesh in place of the four k-points changed the cross-section by 1% on average, and moved the edge and peaks by at most 0.1 eV, though a faint peak can come or go. No larger cell was tried, and no second code has repeated a spectrum.", "lab_check": "Six measured peaks of crystalline β-Ga₂O₃, In₂O₃ and Mg(OH)₂ were compared with our nearest ones. On the scale that we had fixed beforehand, from the highest peaks of ZnO and MgO, r²SCAN's with a whole hole were 1.0 eV off on average, or 30% of the peaks' spacing, which misses our bar of 15%. That matched different peaks of MgO, so after seeing the spectra we set the scale here on ZnO alone. On it the miss is 0.5 eV (15%) with a whole hole in either functional, which is no fresh test. Half a hole does as well on the oxides, but gives no separate first peak in the hydroxide. The heights weren't checked, and we found no measured spectrum of a film like these or of a defect.", "series": "O K edges: oxygen vacancies in amorphous In–Zn oxide (In:Zn = 1:2)", "cell": {"name": "cell 4, site 146", "atoms_with_no_defect": "In24 Zn48 O84", "side_Å": 12.48, "film's_density_g/cm³": 6.17}, "charge": "+2", "metals_about_the_vacant_site_in_the_perfect_film": "InZn3", "atoms_within_4_Å_of_the_defect_or_described_below,_by_their_numbers_in_this_cell,_xyz_in_Å": "the vacant site: 0.00 0.00 0.00; Zn 41: -1.17 -1.50 -1.64; In 13: -1.42 -1.59 1.74; Zn 60: 0.58 2.80 0.26; O 82: -1.97 0.45 2.08; O 153: 0.51 -1.89 2.24; O 116: -2.07 -2.19 -0.11; Zn 27: 2.99 0.40 -0.09; O 130: -1.25 2.75 -0.33; Zn 52: -1.42 1.72 -2.09; O 142: 2.73 -1.44 -0.58; O 126: 2.30 2.14 -0.34; O 98: -2.42 0.03 -2.05; O 72: 0.43 1.39 -2.87; O 127: 2.85 -0.05 1.85; O 77: 0.11 -3.15 -1.48; Zn 68: -2.63 2.09 1.00; Zn 66: 1.51 -0.59 3.16; Zn 67: -0.76 1.63 3.10; O 78: 0.21 3.07 2.14; O 75: -0.51 -1.53 -3.51; Zn 24: 1.86 2.54 -2.24; Zn 51: 2.06 -3.18 -0.98", "O": "atom 142", "is": "the most changed O within 4 Å", "neighbours_(and_how_many_O_each_metal_has)": "Zn at 1.91 Å (4 O), Zn at 1.93 Å (4 O), In at 2.15 Å (5 O)", "from_the_defect_Å": 3.14, "in_the_perfect_film": "Zn at 1.92 Å (4 O), Zn at 1.93 Å (4 O), In at 2.25 Å (5 O), In at 2.58 Å (6 O)", "moved_from_there_Å": 0.25, "initial-state_shift_in_r²SCAN_eV": -0.25, "of_which_the_change_from_the_perfect_film_eV": -0.36, "absorption_in_the_perfect_film": {"cross-section_in_Mb_at_every_0.5_eV_from_528_eV": {"r²SCAN, whole hole": "0.00 0.00 0.00 0.00 0.01 0.06 0.20 0.49 0.71 0.74 0.73 0.77 0.83 0.88 0.83 0.71 0.64 0.65 0.56 0.49 0.51 0.50 0.50 0.52 0.51 0.48 0.44 0.45 0.45 0.42 0.40 0.40 0.41 0.43 0.48 0.50 0.47 0.44 0.44 0.42 0.40", "r²SCAN, half a hole": "0.00 0.00 0.00 0.01 0.04 0.11 0.27 0.53 0.76 0.85 0.86 0.83 0.89 0.96 0.93 0.84 0.85 0.76 0.62 0.64 0.64 0.62 0.64 0.63 0.61 0.57 0.55 0.54 0.50 0.47 0.46 0.45 0.47 0.52 0.57 0.57 0.54 0.52 0.50 0.47 0.48", "LAK, whole hole": "0.00 0.00 0.00 0.00 0.02 0.07 0.23 0.53 0.72 0.74 0.75 0.79 0.81 0.83 0.78 0.66 0.61 0.63 0.53 0.47 0.49 0.47 0.46 0.49 0.49 0.46 0.43 0.43 0.44 0.40 0.39 0.40 0.41 0.43 0.47 0.48 0.46 0.44 0.43 0.41 0.39"}, "peaks_in_eV_(and_Mb)": {"r²SCAN, whole hole": "534.6 (0.88), 539.6 (0.52), 545.4 (0.50)", "r²SCAN, half a hole": "534.6 (0.97), 537.7 (0.65), 545.2 (0.58)", "LAK, whole hole": "534.5 (0.83), 539.7 (0.50), 545.4 (0.48)"}, "edge_eV": {"r²SCAN, whole hole": 531.11, "r²SCAN, half a hole": 530.94, "LAK, whole hole": 531.04}, "mean_energy_eV": {"r²SCAN, whole hole": 538.55, "r²SCAN, half a hole": 538.56, "LAK, whole hole": 538.5}}, "absorption_with_the_defect": {"cross-section_in_Mb_at_every_0.5_eV_from_528_eV": {"r²SCAN, whole hole": "0.00 0.00 0.00 0.00 0.02 0.09 0.27 0.52 0.64 0.70 0.76 0.81 0.86 0.82 0.70 0.63 0.62 0.57 0.50 0.52 0.52 0.48 0.50 0.52 0.50 0.47 0.46 0.44 0.43 0.39 0.40 0.44 0.48 0.53 0.53 0.47 0.45 0.47 0.48 0.47 0.47", "r²SCAN, half a hole": "0.00 0.00 0.00 0.02 0.06 0.17 0.33 0.51 0.67 0.76 0.81 0.88 0.92 0.87 0.82 0.86 0.84 0.66 0.61 0.65 0.60 0.58 0.60 0.61 0.60 0.58 0.55 0.52 0.46 0.44 0.47 0.52 0.60 0.63 0.57 0.52 0.52 0.54 0.55 0.56 0.55", "LAK, whole hole": "0.00 0.00 0.00 0.01 0.02 0.10 0.31 0.57 0.69 0.71 0.75 0.80 0.84 0.79 0.67 0.60 0.61 0.57 0.49 0.47 0.45 0.44 0.46 0.50 0.49 0.46 0.44 0.43 0.41 0.38 0.40 0.45 0.48 0.52 0.52 0.46 0.44 0.45 0.46 0.45 0.44"}, "peaks_in_eV_(and_Mb)": {"r²SCAN, whole hole": "534.1 (0.86), 537.7 (0.52), 539.5 (0.52), 544.7 (0.55)", "r²SCAN, half a hole": "533.9 (0.92), 535.7 (0.87), 537.4 (0.65), 539.5 (0.61), 544.4 (0.64)", "LAK, whole hole": "534.0 (0.84), 539.6 (0.50), 544.7 (0.53)"}, "edge_eV": {"r²SCAN, whole hole": 530.96, "r²SCAN, half a hole": 530.78, "LAK, whole hole": 530.88}, "mean_energy_eV": {"r²SCAN, whole hole": 538.7, "r²SCAN, half a hole": 538.73, "LAK, whole hole": 538.61}}, "change_from_the_perfect_film_eV": {"edge": {"r²SCAN, whole hole": -0.15, "r²SCAN, half a hole": -0.17, "LAK, whole hole": -0.17}, "mean energy": {"r²SCAN, whole hole": 0.14, "r²SCAN, half a hole": 0.17, "LAK, whole hole": 0.11}}, "run_times": ["r²SCAN ground state, with core levels and field gradients, in VASP, 2 runs (155 to 156 atoms): 568 to 675 s each on 16 vCPUs (AMD EPYC).", "r²SCAN single point with a core hole, and its absorption at that density, in VASP, 2 runs (155 to 156 atoms): 1,431 to 1,468 s each on 16 vCPUs (Intel Xeon).", "r²SCAN single point with half a core hole, and its absorption at that density, in VASP, 2 runs (155 to 156 atoms): 1,676 to 1,899 s each on 16 vCPUs (AMD EPYC, Intel Xeon).", "LAK single point with a core hole, and its absorption at that density, in VASP, 2 runs (155 to 156 atoms): 1,749 to 1,953 s each on 16 vCPUs (AMD EPYC).", "LAK ground state, with core levels and field gradients, in VASP, 2 runs (155 to 156 atoms): 581 to 681 s each on 16 vCPUs (AMD EPYC)."]}